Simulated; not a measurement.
{"formula": "LiScPu2S4", "space_group": "P2/m", "property": "electric field gradients and quadrupole couplings", "method": {"name": "r²SCAN", "program": "dft", "known_error": "In our tests on 74 crystals, none a known magnet or with a U, 83 quadrupole couplings lay typically 10% from the measured ones, but small ones can be far off, and in four salts with nearly degenerate d orbitals Fe's Mössbauer splittings were mostly 1.6 to 3 times too large."}, "notes": ["The gradients are for atoms at rest. Vzz is the tensor's principal value of largest size. A coupling is the size of eQVzz/h, for the isotope's tabulated quadrupole moment Q (Stone, IAEA, INDC(NDS)-0833, 2021). A site's number counts its element's sites in the structure's order.", "Spin–orbit coupling is left out, which can move the gradients at and beside Pu. In our tests it moved some heavy elements' by next to nothing, and Bi's in Bi₂Se₃ by over half.", "The gradients are those of the magnetic state, whose order, uneven filling of the orbitals or slight distortion can give a site a gradient or an asymmetry that the structure's symmetry forbids. Where it makes a site's atoms differ, the largest is given. An NQR line leaves out the hyperfine field of that order, which would split it.", "The remaining notes are on the crystal's structure and ground state.", "A partly filled 5f shell has several states in r²SCAN, and a calculation can end in one that is up to 0.1 eV per atom above the lowest, with another gap and another ranking of the magnetic orders. In our tests, r²SCAN's volumes for metals with moments on plutonium ran from 6% too small to 10% too large.", "The ground state's moments on plutonium are the spins alone, without the orbital moments that spin–orbit coupling brings. The real moments on plutonium, and their order, may be quite different, and in many such metals they vanish.", "DFT can miss strong correlation in the 5f bands of plutonium, so the real states at the Fermi level may be quite different.", "r²SCAN can give a metal moments that are too large, or that the real one lacks, and can choose the wrong order."], "caution": "Some of these results are doubtful; see the notes after them.", "structure": {"cell": {"a": 6.72, "b": 3.836, "c": 6.649, "beta": 108.99}, "sites": [["Li", "1a", 0, 0, 0], ["Sc", "1f", 0, 0.5, 0.5], ["Pu", "1e", 0.5, 0.5, 0], ["Pu", "1g", 0.5, 0, 0.5], ["S", "2m", 0.2269, 0, 0.7396], ["S", "2n", 0.2289, 0.5, 0.2484]], "relaxed_in": "r²SCAN", "starting_structure": "a calculated one from the Alexandria database"}, "values": {"sites": {"Li": {"Vzz_1e21_V_per_m2": 0.02}, "Sc": {"Vzz_1e21_V_per_m2": -0.87, "asymmetry": 0.28, "Vzz_axis": "at 13° to its shortest bond (to S)", "isotope": "45Sc", "quadrupole_coupling_size_MHz": 4.61, "highest_NQR_line_MHz": 0.981}, "Pu1": {"Vzz_1e21_V_per_m2": null}, "Pu2": {"Vzz_1e21_V_per_m2": null}, "S1": {"Vzz_1e21_V_per_m2": -1.6, "asymmetry": 0.01, "isotope": "33S", "quadrupole_coupling_size_MHz": 2.69, "highest_NQR_line_MHz": 1.35}, "S2": {"Vzz_1e21_V_per_m2": 1.32, "asymmetry": 0.13, "isotope": "33S", "quadrupole_coupling_size_MHz": 2.21, "highest_NQR_line_MHz": 1.11}}}, "ground_state": {"method": "r²SCAN", "program": "dft", "energy_above_hull_meV_per_atom": 45, "magnetic_order": "antiferromagnetic"}, "notes_on_the_results": {"notes": ["In 10²¹ V/m², Vzz comes out as −12.2 (asymmetry 0.25) at Pu1 and −18.8 (asymmetry 0.38) at Pu2. That isn't given as a value, since the f shell may be partly filled, and this calculation can't be relied on for which of its orbitals are filled.", "At Li, S1 and S2, a coarser mesh of k-points may change the gradient by up to a quarter, or by 0.04 × 10²¹ V/m² where it is small.", "At Li the asymmetry comes out as 0.46, and 7Li's coupling and highest NQR line as 0.024 and 0.012 MHz. Only Vzz is given as a value, and it shows only that the gradient is near zero, since in a metal so small a one may be mostly the k-mesh's noise.", "The remaining notes are on the crystal's structure and ground state.", "Spin–orbit coupling takes the ground state's density of states at the Fermi level from 0.29 to 0.44 per eV per atom."]}, "run_times": {"this_property": ["r²SCAN single point with electric field gradients, 2 runs (16 atoms, spin-polarised): 78 s (288 k-points) and 1.8 min (576 k-points) on 16 vCPUs (Intel Xeon)."]}}